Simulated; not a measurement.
{"formula": "LaIrGa", "space_group": "Pnma", "property": "Bader charges", "method": {"name": "r²SCAN, with Bader's analysis of the density", "program": "our DFT code", "known_error": "In our tests on over 100 crystals, our DFT code's and VASP's mean charges of an element differed by 0.01 e in the median, and by about 0.3 e at most, in perchlorates, where our DFT code's match a calculation with all the electrons."}, "notes": ["A Bader charge is not an oxidation state: in a salt it's usually smaller, and in an alloy it also counts how the atoms share the space.", "Our own script averages the atoms' charges, and gives any maximum of the density on a bond between two like atoms of a non-metal or metalloid to those atoms.", "Electrons between the atoms, as in an electride, count as an atom's unless the density has a maximum there.", "The values leave out spin–orbit coupling."], "values": {"mean_charges_e": {"La": 1.43, "Ir": -1.58, "Ga": 0.16}, "mean_basin_volumes_Å3": {"La": 20.7, "Ir": 25.9, "Ga": 16.0}}, "structure": {"cell": {"a": 7.157, "b": 4.375, "c": 7.988}, "sites": [["La", "4c", 0.0311, 0.25, 0.188], ["Ir", "4c", 0.2786, 0.25, 0.8895], ["Ga", "4c", 0.1487, 0.25, 0.5687]], "relaxed_in": "r²SCAN", "starting_structure": "a calculated one from the Alexandria database"}, "ground_state": {"method": "r²SCAN", "program": "our DFT code", "energy_above_hull_meV_per_atom": 0, "magnetic_order": "none"}, "run_times": {"this_property": ["Our DFT code, r²SCAN single point with Bader charges (12 atoms, 360 k-points): 16 s on 16 vCPUs (AMD EPYC)."]}}